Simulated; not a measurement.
{"formula": "Ca4ZrN4", "space_group": "P-1", "property": "relaxed structure and formation energy", "method": {"name": "r²SCAN", "program": "dft", "known_error": "On compounds other than oxides and halides in our tests, it missed measured formation enthalpies by 0.06 eV per atom and volumes by 1.6% on average. Its competing phases and elements may have used any of our builds. Put on one zero, their energies agreed within 0.13 meV per atom in nine of ten, but about one magnetic run in fifty ended in another state."}, "notes": ["A learned potential took the relaxation's first steps, and DFT finished it. No distortion of lower symmetry was looked for, except any that an order of spins or orbitals brings, so the crystal may be unstable against one.", "The hull is built from a list of measured and predicted phases of these elements, in the same method. Most of those were relaxed by a learned potential and then loosely by DFT, which in a few left the potential's cell as it was.", "In our tests the cohesive energies of 22 transition metals missed by 0.4 eV per atom on average, and a compound carries its elements' errors in proportion.", "A label such as Ca1 counts that element's sites, in the structure's order.", "The formation energy is relative to fcc Ca, ω-Zr (lower in r²SCAN than its usual form) and N₂ molecules.", "Our list of phases has no other structure of this formula, so none was compared.", "The relaxed crystal is itself among the listed phases, one from the Materials Project.", "The gap in r²SCAN is typically 20 to 30% too narrow, by our tests."], "values": {"formation_energy_eV_per_atom": -1.322, "energy_above_hull_meV_per_atom": 0, "cohesive_energy_eV_per_atom": 5.01, "band_gap_eV": 1.63, "gap_is_direct": false, "least_direct_gap_eV": 1.69, "density_g_per_cm3": 3.35, "volume_Å3_per_atom": 16.96, "magnetic_order": "none", "dimensions_of_bonding": 3, "is_polar": false, "nearest_neighbours_Å": {"Zr–N": 2.06, "Ca–N": 2.37}, "neighbours": {"Ca1 and Ca4": "5 N at 2.45 to 2.63 Å [CaN₅ square pyramid]", "Ca2 and Ca3": "4 N at 2.37 to 2.51 Å [CaN₄, with angles of 89 to 126°]", "Zr": "4 N (1 at 2.06, 1 at 2.09 and 2 at 2.11 Å) [ZrN₄ tetrahedron, angles 102 to 117°]", "N1, N2 and N3": "1 Zr at 2.09 to 2.11 Å and 5 Ca at 2.43 to 2.63 Å", "N4": "1 Zr at 2.06 Å and 3 Ca (1 at 2.37 and 2 at 2.38 Å)"}, "shortest_distances_of_other_pairs_Å": {"Ca–Zr": 3.17, "Ca–Ca": 3.27}, "lowest_mixture_of_other_formulas": [{"formula": "Ca3N2", "space_group": "Ia-3", "share_of_atoms": 0.556, "formation_energy_eV_per_atom": -0.953, "structure_is_from": "the Materials Project"}, {"formula": "CaZrN2", "space_group": "R-3m", "share_of_atoms": 0.444, "formation_energy_eV_per_atom": -1.767, "structure_is_from": "the Materials Project"}], "energy_above_that_mixture_meV_per_atom": -7}, "structure": {"cell": {"a": 6.119, "b": 6.119, "c": 9.286, "alpha": 84.52, "beta": 70.74, "gamma": 68.5}, "sites": [["Ca", "2i", 0.0379, 0.248, 0.4049], ["Ca", "2i", 0.2624, 0.2439, 0.9936], ["Ca", "2i", 0.3137, 0.7291, 0.8049], ["Ca", "2i", 0.4498, 0.263, 0.5743], ["Zr", "2i", 0.1074, 0.7202, 0.2348], ["N", "2i", 0.0761, 0.4883, 0.8019], ["N", "2i", 0.1853, 0.0139, 0.6154], ["N", "2i", 0.303, 0.5138, 0.3792], ["N", "2i", 0.3106, 0.8439, 0.0432]], "relaxed_in": "r²SCAN", "before_relaxation": {"source": "a calculated one from the Materials Project", "space_group": "P-1", "cell": {"a": 6.131, "b": 6.132, "c": 9.306, "alpha": 84.48, "beta": 70.77, "gamma": 68.54}, "sites": [["Ca", "2i", 0.0381, 0.2482, 0.4049], ["Ca", "2i", 0.2619, 0.2438, 0.9938], ["Ca", "2i", 0.3146, 0.7284, 0.8048], ["Ca", "2i", 0.4499, 0.2628, 0.5747], ["Zr", "2i", 0.107, 0.7205, 0.2349], ["N", "2i", 0.0761, 0.4878, 0.8018], ["N", "2i", 0.1852, 0.014, 0.6158], ["N", "2i", 0.3024, 0.5143, 0.3791], ["N", "2i", 0.3106, 0.8431, 0.0435]]}}, "notes_on_the_results": {"notes": ["Through its 4 to 5 N, each Ca shares edges with 2 to 7 Ca and 0 to 2 Zr, and corners with 6 to 8 Ca (Ca–N–Ca 86 to 171°) and 1 to 4 Zr. Through its 4 N, Zr shares edges with 3 Ca, and corners with 12 Ca.", "No moments survive from a start with parallel spins.", "The band gap is indirect, from the zone-boundary point k = (0.5, 0.5, 0.5) to Γ. The least direct gap lies at Γ. Here k is in the reciprocal axes of the conventional cell."]}, "run_times": {"relaxation_and_ground_state": ["The learned potential PET-MAD, first guess at the structure, which DFT may not use (18 atoms): 12 s on 4 vCPUs (AMD EPYC).", "r²SCAN single point, 2 runs (18 atoms): 11 s (32 k-points, spin-polarised) and 14 s (140 k-points) on 16 vCPUs (AMD EPYC).", "r²SCAN relaxation (18 atoms, 32 k-points, 5 steps): 9 s on 16 vCPUs (AMD EPYC).", "r²SCAN single point with band energies, 2 runs (18 atoms, 32 k-points): 8 s (bands at 29 k-points) and 15 s (bands at 145 k-points) on 16 vCPUs (AMD EPYC).", "Together these used 16 vCPU-minutes."]}}